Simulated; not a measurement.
{"formula": "Nb2O5", "space_group": "P2_12_12_1", "property": "lattice thermal conductivity", "of": {"temperature_K": 300}, "method": {"name": "the phonons' Boltzmann equation with three-phonon, four-phonon and isotope scattering, and wave-like tunnelling between branches, on forces from r²SCAN", "program": "The DFT code, phono3py 4.13 and FourPhonon 1.3, with our own scripts for the force constants", "known_error": "In our test of r²SCAN near 300 K on 44 crystals that are bonded in three dimensions, it lay typically 13% above single crystals' measured values and 50% above polycrystals', and one in ten was off by a factor of 2."}, "notes": ["The conductivity is a mean over directions, for the perfect lattice as it is at 0 K, whether or not that survives to this temperature.", "The force constants were fitted to the forces in 70 randomly displaced supercells, with Born charges found by perturbation theory with r²SCAN.", "The strongest bonds set the cubic forces' share, which says little of a loosely held atom.", "The carriers' medians are weighted by the heat that each mode carries, and that of the free path needn't be the product of the other two. These medians follow whichever modes still carry the heat, so more scattering can raise them.", "Branches are counted from the lowest at each wavevector.", "The phonons' mesh has 225 wavevectors, and a listed mode's share of the heat is that of all its equivalent wavevectors together. The modes nearest Γ also stand for the longer waves that the mesh misses, so their shares, and those of the lowest frequencies, depend on the mesh.", "Tunnelling between branches is in the conductivity, and is left out of the shares of the heat and of the medians.", "An element's sites are numbered in the order in which the structure lists them.", "Wavevectors q are in the reciprocal axes of the conventional cell.", "The remaining notes are on the crystal's structure and ground state.", "In a wide-gap oxide of Ti, V, Nb, Ta, Mo or W, the gap in r²SCAN is typically 0 to 15% below the measured edge of absorption, by our tests."], "caution": "The crystal's structure or ground state is in some doubt; see the notes after the results.", "values": {"conductivity_W_per_m_K": 2.8, "conductivity_by_axis_W_per_m_K": {"a": 3.3, "b": 2.1, "c": 2.9}, "isotopically_pure_conductivity_W_per_m_K": 2.8, "conductivity_in_100_nm_grains_W_per_m_K": 2.2, "conductivity_by_axis_within_one_100_nm_grain_W_per_m_K": {"a": 2.6, "b": 1.8, "c": 2.2}, "frequency_below_which_heat_is_carried_in_100_nm_grains_cm-1": {"50%": 61, "90%": 220}, "percent_of_heat_by_the_lowest_three_branches_in_100_nm_grains": 58, "lattice_thermal_diffusivity_mm2_per_s": 1.3, "isochoric_heat_capacity_MJ_per_m3_K": 2.1, "heat_carriers": {"median_free_path_nm": 21, "median_speed_km_per_s": 2.5, "median_lifetime_ps": 8.3, "percent_of_heat_capacity_that_carries_half_the_heat": 0.94}, "frequency_below_which_heat_is_carried_cm-1": {"50%": 52, "90%": 176}, "percent_of_heat_by_frequency_cm-1": {"0 to 50": 49, "50 to 100": 31, "100 to 150": 8, "150 to 200": 3, "200 to 250": 2, "250 to 300": 2, "over 300": 4}, "percent_of_heat_by_branch": {"1": 26, "2": 24, "3": 17, "4": 6, "5": 4, "6": 2, "7 to 84": 22}, "modes_that_carry_the_most_heat": [{"branch": 1, "at": "q = (1/9, 0, 1/5)", "equivalent_wavevectors": 4, "frequency_cm-1": 27, "speed_km_per_s": 3.0, "lifetime_ps": 32, "percent_of_heat": 3.4}, {"branch": 2, "at": "q = (1/9, 0, 1/5)", "equivalent_wavevectors": 4, "frequency_cm-1": 29, "speed_km_per_s": 2.6, "lifetime_ps": 41, "percent_of_heat": 3.3}, {"branch": 3, "at": "q = (0, 0, 1/5)", "equivalent_wavevectors": 2, "frequency_cm-1": 33, "speed_km_per_s": 5.0, "lifetime_ps": 23, "percent_of_heat": 3.0}, {"branch": 2, "at": "q = (1/9, 1/5, 0)", "equivalent_wavevectors": 4, "frequency_cm-1": 40, "speed_km_per_s": 3.0, "lifetime_ps": 22, "percent_of_heat": 2.7}, {"branch": 1, "at": "q = (1/9, 1/5, 1/5)", "equivalent_wavevectors": 8, "frequency_cm-1": 35, "speed_km_per_s": 2.7, "lifetime_ps": 15, "percent_of_heat": 2.5}, {"branch": 2, "at": "q = (1/9, 1/5, 1/5)", "equivalent_wavevectors": 8, "frequency_cm-1": 42, "speed_km_per_s": 2.9, "lifetime_ps": 12, "percent_of_heat": 2.4}, {"branch": 3, "at": "q = (1/9, 0, 0)", "equivalent_wavevectors": 2, "frequency_cm-1": 33, "speed_km_per_s": 4.0, "lifetime_ps": 20, "percent_of_heat": 2.3}, {"branch": 1, "at": "q = (0, 1/5, 1/5)", "equivalent_wavevectors": 4, "frequency_cm-1": 26, "speed_km_per_s": 2.5, "lifetime_ps": 25, "percent_of_heat": 2.2}], "heat_capacity_weighted_anharmonic_linewidth_percent_of_frequency": 2.7, "cubic_forces_at_classical_thermal_displacements_percent_of_harmonic": 14, "four_phonon_percent_of_heat_carrying_phonons_scattering": 11, "tunnelling_percent_of_conductivity": 17}, "measured": ["Measured on Nb2O5 (amorphous): thermal conductivity 1.1 W/(m K) (film, 298 K, after heating to 500 C, picosecond thermoreflectance).", "Measured on Nb2O5 (amorphous): thermal conductivity 1 W/(m K) (film, 298 K, before heating, picosecond thermoreflectance)."], "structure": {"cell": {"a": 5.068, "b": 7.406, "c": 10.91}, "sites": [["Nb", "4a", 0.0796, 0.052, 0.2429], ["Nb", "4a", 0.1646, 0.5891, 0.9549], ["O", "4a", 0.0141, -0.0144, 0.4144], ["O", "4a", 0.0583, 0.3087, 0.5464], ["O", "4a", 0.1034, 0.0108, 0.6849], ["O", "4a", 0.1373, 0.6142, 0.3907], ["O", "4a", 0.1161, 0.3027, 0.2927]], "relaxed_in": "r²SCAN", "starting_structure": "a calculated one from the Materials Project"}, "ground_state": {"method": "r²SCAN", "program": "dft", "energy_above_hull_meV_per_atom": 66, "magnetic_order": "none"}, "notes_on_the_results": {"notes": ["The conductivity would be 11% higher without four-phonon scattering, and unchanged in the relaxation-time approximation.", "Our own correction for the longest sound waves, which phono3py's mesh samples poorly, gives 12% of the conductivity.", "The grains' walls are taken to scatter every phonon. The conductivity in grains includes 0.47 W/(m K) of tunnelling, which was calculated again with the walls' scattering added to the modes' widths. The values by axis within one grain include tunnelling.", "Tunnelling isn't calculated again for the mean values without four-phonon scattering and with one isotope of each element, but is held at 0.47 W/(m K).", "By the fitted force constants, the lowest optical mode at Γ is 50 cm⁻¹, with 74% of its kinetic energy on Nb (64% on Nb1) and 26% on O; and the lowest mode of the waves that double the cell, at q = (0, 1/2, 0), is 44 cm⁻¹, moving the atoms mostly along a, with 66% of its kinetic energy on Nb (35% on Nb2 and 32% on Nb1) and 34% on O (11% on O4). A mode can be low because its atoms are heavy, so these shares needn't show which atom is held most loosely.", "A separate calculation of its harmonic spectrum, by frozen waves, found no imaginary mode at its own wavevectors.", "The remaining notes are on the crystal's structure and ground state.", "The crystal's relaxation moved far from the starting structure.", "The crystal lies 66 meV per atom above another structure of this formula, a measured one (COD 1528678) in space group C2/c."]}, "run_times": {"this_property": ["Drawing of randomly displaced supercells: 4 s on 4 vCPUs (AMD EPYC).", "r²SCAN single point, 70 runs: from 8 s (84 atoms, 3 k-points) to 82 s (140 atoms, 4 k-points) on 16 vCPUs, summing to 19 min.", "r²SCAN single point, 4 runs (84 atoms, 2 k-points): 20 to 22 s each on 4 vCPUs (AMD EPYC), summing to 83 s.", "r²SCAN DFPT permittivity and Born charges with their ground state (28 atoms, 45 k-points, further k-points of its own for the field's response): 34 s on 16 vCPUs (AMD EPYC).", "phono3py and FourPhonon, phonon Boltzmann transport with three-phonon scattering and randomly sampled four-phonon processes, after a fit of force constants to given forces (28 atoms, 225 three-phonon q-points): 12 min on 16 vCPUs (AMD EPYC).", "Together these used 8.4 vCPU-hours."]}}